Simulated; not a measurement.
{"subject": "Segregation of Cl in place of Ni to the coincidence interface of Si-terminated NiSi2(111) with O-terminated α-quartz SiO2(0001)", "series": ["Guests in place of Ni at the coincidence interface of Si-terminated NiSi2(111) with O-terminated α-quartz SiO2(0001), in which the guest changes", "Cl in place of Ni at the interfaces of NiSi2 (fluorite), in which the other material or the faces that meet changes"], "method": "Plane-wave PAW r²SCAN, at a cutoff of 540 eV, with no spin–orbit coupling, zero-point energy or entropy. The periodic cell has 179 sites and one guest for every 0.88 nm² of the interface, 10.1 Å from its images. Its size is fixed, and its second interface, whose atoms are held, is 16.6 Å away across the NiSi2. The learned potential PET-MAD proposed forms at the interface from 40 starts. r²SCAN relaxed 5 of those forms, mostly the likeliest to be lowest. The perfect crystal, in a cell of 96 sites, was searched likewise. Throughout, the perfect crystal included, the guest replaces one Ni atom. It may prefer another sort of site, which isn't compared here. A guest beside a vacancy wasn't tried, and a large one may lie lower there. Nor was it tried on the sites of the SiO2 or inside that, where it may lie lower. Relaxations ran to 0.015 eV/Å, looser than the program's default, on 4 k-points with a Gaussian smearing of 0.25 eV. Each energy is a single point on 24 k-points, at a smearing of 0.15 eV, with a search for lower electronic states, extrapolated to no smearing. In those the program solves a few k-points and interpolates to the rest, which isn't its default, and the search's trials take a coarser mesh. The other cells' meshes are about as dense. The other methods are such single points on r²SCAN's lowest structures, scaled to their own volume of NiSi2: PBEsol (510 eV, lengths × 1.0007) and RPBE (510 eV, lengths × 1.0174). Neighbours are an element's atoms up to 1.25 times as far as its nearest. A segregation energy is a form's energy less that of the guest's lowest form in the perfect crystal, so a negative one means that the interface binds it. Whether the guest would dissolve or precipitate isn't tested.", "known_errors": "In our tests on 6 cases at interfaces, twice the area moved the lowest segregation energy by 0.04 eV on average (8% of the mean size, and at most 0.11 eV), and the change in the work of separation by 0.07 eV on average (8% of the mean size, and at most 0.18 eV). Harder searches on other potentials found a form over 0.05 eV lower, in the bulk or at the interface, in none of 20 random cases, and on the faces in 4 of 20. None of those tests had a compound wire or SiO2. ", "lab_check": "Too few measurements could be compared to pass or fail our segregation energies at interfaces. Against the only one, a loosely measured enthalpy at Al's interface with Al₂O₃, r²SCAN bound the guest too weakly, by 57% of the measured size.", "clean_interface": {"method": "r²SCAN", "surface_cells_of_wire_and_partner": [7, 4], "angle_between_their_shortest_lattice_vectors_deg": 19.1, "wire_strain_percent": 0, "partner_principal_strains_percent": [2.4, 2.4], "wire_thickness_A": 16.6, "partner_thickness_A": 10.9, "wire_atoms_in_a_full_layer": 21, "wire_atoms_added_at_the_interface": 6, "wires_outer_layers": [{"atoms": 27, "spacing_from_the_partners_first_layer_A": 3.17}], "pairs_across_the_interface": {"Ni-O": {"shortest_A": 3.16}, "Ni-Si": {"shortest_A": 3.82}, "Si-O": {"shortest_A": 1.61, "within_2.12_A": {"pairs_per_nm2": 9.1, "mean_A": 1.64}}, "Si-Si": {"shortest_A": 3.04}}, "a_layer_of_the_wire": "It has 3 planes, over which its values are means. The outermost plane is 1.77 Å from the partner's first layer.", "work_of_separation_J_m2": 5.64, "parted_face": "The faces keep the interface's own arrangement or number of atoms, so they aren't both perfect.", "work_of_adhesion_against_a_perfect_face_J_m2": 4.92, "work_of_parting_one_layer_within_the_wire_J_m2": 2.64, "bonds_that_the_partners_bare_face_formed_A": {"O-O": [1.61, 1.61, 1.61, 1.62]}, "partner": "Every layer of it has distorted, by 0.22 to 0.83 Å.", "found_by": "learned potentials' searches over translations and the number of the wire's formula units, with the lowest forms relaxed in r²SCAN. The orientation and termination were chosen, and the interface was kept sharp.", "antisites": "The clean interface already has Ni on a site of the crystal's Si (4.9 Å from the plane). Sites here are named by their atoms in the clean cell. So a guest or vacancy in such an atom's place is really on the other sublattice, and its binding includes that antisite's removal, while the other element in its place restores the crystal's order."}, "in_the_perfect_crystal": [{"form": "in place of Ni", "r²SCAN": {"site_without_the_guest": {"neighbours": "8 Si at a mean 2.33 Å", "Voronoi_volume_A3": 11.0}, "guest_off_that_site_A": 1.21, "guest_to_neighbours_A": {"Si": [2.15, 2.15, 2.44, 2.44]}, "guest_Voronoi_volume_A3": 15.1, "largest_move_of_the_host_A": 0.54, "guest_Bader_charge_e": -1.11}}], "at_the_interface": [{"form": "off its site, 0.2 Å from the plane, towards the SiO2, with one Ni site left empty 1.5 Å away", "such_places_per_nm2": 1.14, "r²SCAN": {"site_without_the_guest": {"neighbours": "6 Si at a mean 2.35 Å and 3 Ni at a mean 2.62 Å", "Voronoi_volume_A3": 13.1}, "guest_off_that_site_A": 1.5, "guest_to_neighbours_A": {"Si": [2.07], "O": [2.76, 2.79, 2.9, 2.95, 3.0, 3.07, 3.35, 3.41]}, "guest_Voronoi_volume_A3": 19.2, "largest_move_of_the_host_A": 0.93, "guest_Bader_charge_e": -0.81, "segregation_energy_eV": -6.0}}, {"form": "off its site, 0.3 Å from the plane, with one Ni site left empty 2.7 Å away", "such_places_per_nm2": 1.14, "r²SCAN": {"site_without_the_guest": {"neighbours": "7 Si at a mean 2.34 Å and 2 Ni at a mean 2.56 Å", "Voronoi_volume_A3": 11.5}, "guest_off_that_site_A": 2.68, "guest_to_neighbours_A": {"Si": [2.2, 2.39], "O": [2.84, 2.84, 3.1, 3.16, 3.19]}, "guest_Voronoi_volume_A3": 20.3, "largest_move_of_the_host_A": 1.23, "guest_Bader_charge_e": -0.78, "segregation_energy_eV": -5.6}}, {"form": "off its site, 0.2 Å from the plane, with one Ni site left empty 3.0 Å away", "such_places_per_nm2": 1.14, "r²SCAN": {"site_without_the_guest": {"neighbours": "7 Si at a mean 2.32 Å", "Voronoi_volume_A3": 13.2}, "guest_off_that_site_A": 3.03, "guest_to_neighbours_A": {"Si": [2.09]}, "guest_Voronoi_volume_A3": 22.6, "largest_move_of_the_host_A": 0.22, "guest_Bader_charge_e": -0.79, "segregation_energy_eV": -5.19}}, {"form": "off its site, 0.7 Å from the plane, with one Ni site (the roomiest) left empty 2.2 Å away", "such_places_per_nm2": 1.14, "r²SCAN": {"site_without_the_guest": {"neighbours": "7 Si at a mean 2.33 Å", "Voronoi_volume_A3": 13.3}, "guest_off_that_site_A": 2.16, "guest_to_neighbours_A": {"Si": [2.19], "O": [2.85, 2.85, 3.14, 3.3, 3.44]}, "guest_Voronoi_volume_A3": 20.6, "largest_move_of_the_host_A": 0.37, "guest_Bader_charge_e": -0.75, "segregation_energy_eV": -4.31}}], "lowest_form": {"segregation_energy_eV": {"r²SCAN": -6.0, "PBEsol": -5.18, "RPBE": -5.06}, "agreement": "The methods agree on the sign. In r²SCAN, PBEsol and RPBE the interface binds the guest. They span 0.94 eV, or 16% of the largest."}, "cohesion": {"method": "The cell is parted between its two materials by 13 Å of vacuum, with a dipole correction, and relaxed. The change in the work of separation is the guest's energy on the faces less that in its lowest form at the interface (Rice and Wang's measure), so a positive one strengthens it and a negative one embrittles it. This is ideal brittle parting, with no plasticity, and it matters only as far as the guest gathers there. r²SCAN relaxed 2 of the potential's forms on the faces. The two materials stay joined at the cell's second interface.", "lab_check": "This sort missed its lab check, of the sign of a guest's effect on adhesion. With the guest in the lowest form that counted on either face, r²SCAN (in some cases r²SCAN+rVV10) had the right sign in 12 of 13 cases where it lowers a measured adhesion, and in 6 of 11 where it raises one (3 of 11 before we found values on oxides' faces unsound, and stopped counting them). With the guest kept on the wire's face those were 9 of 13 and 9 of 11. Most of the measurements are loose, and a bare face can be far more reactive than a real one.", "doubts": ["The bare oxygen-rich face is far more reactive than a real one, and the lowest way of pairing its oxygens wasn't searched for.", "Some of these results are doubtful; see the notes after them."], "with_the_guest_on_the_face_of_the_wire": {"form": "1.3 Å beyond the outermost plane of the face of NiSi2, with one Ni site left empty 3.7 Å away", "r²SCAN": {"site_without_the_guest": {"neighbours": "6 Si at a mean 2.39 Å and 3 Ni at a mean 2.56 Å", "Voronoi_volume_A3": 14.8}, "guest_off_that_site_A": 3.67, "guest_to_neighbours_A": {"Si": [2.07]}, "largest_move_of_the_host_A": 0.73, "guest_Bader_charge_e": -0.78, "change_in_work_function_eV": 0.15, "segregation_energy_eV": -7.25}, "change_in_work_of_separation_eV_per_guest": {"r²SCAN": -1.25, "PBEsol": -1.13, "RPBE": -1.42}, "at_this_coverage": {"r²SCAN": {"J_m2": -0.23, "percent_of_the_clean_work": -4.0}}, "agreement": "The methods agree on the sign. In r²SCAN, PBEsol and RPBE it lowers the work of this parting, which may not be the easiest. They span 0.29 eV, or 20% of the largest."}, "with_the_guest_on_the_face_of_the_other_material": "No value is given. That parting may be the easier one.", "notes_on_the_results": {"doubts": ["A form on the faces that relaxed about 0.5 eV lower isn't counted, since in it the guest and another defect lie apart.", "The clean NiSi2 parts more easily within itself, so this isn't where the joint would break, and its own atoms may also gain by staying on the other face."]}}, "structure": {"about": "The lowest form at the interface, relaxed in r²SCAN, in Å, from the guest outwards. The interface is normal to z.", "cell": [[9.52, 3.298, 0.0], [-7.616, 6.596, 0.0], [-0.195, -0.336, 27.53]], "atoms": "Cl 0.00 0.00 0.00; Si -0.37 -2.03 -0.13; O 1.40 2.28 0.69; O -1.81 -2.03 0.65; Si 2.07 1.11 1.64; O 1.03 0.42 2.68; O 2.80 -0.16 0.89; Si 0.31 2.92 -0.39; O -1.62 -0.05 2.52; O 0.71 -2.90 0.70; Si -2.60 -0.86 1.51; Si -1.64 1.28 -2.36; Si 0.21 -2.05 -2.39; O -3.30 0.25 0.54; O -1.04 3.21 0.49; Si 2.27 1.27 -2.31; Si -0.32 0.04 3.49; Ni 0.31 2.37 -2.57; Ni -1.65 -0.87 -3.18; Si 0.27 0.32 -3.83; Ni 2.13 -0.88 -3.13; Si 4.04 -0.51 -0.14; O -0.20 -1.40 4.22; O 3.20 1.92 2.46; Si 1.12 -4.09 1.72; Si 4.22 1.70 -0.96; Si -3.47 -2.01 -2.41; O -3.72 -1.67 2.36; O -0.48 1.22 4.57; Si -4.80 0.50 -0.10; O 1.98 -3.44 2.91; Si 4.08 -1.87 -2.18; O -3.14 3.48 2.09; Si 0.40 4.70 -2.07; Si -1.55 -3.13 -3.79; Si -3.54 0.25 -3.81; Ni -3.43 2.49 -3.06; Si 2.23 -3.09 -3.69; Ni 0.35 -4.29 -3.10; Si -1.41 3.46 -3.78; O 5.30 -1.04 0.75; Si 2.03 3.39 -3.79; O 1.00 3.44 4.15; O 3.48 -1.62 4.08; Si 4.13 0.11 -3.81; Ni 0.28 2.36 -5.15; Si -1.61 -0.95 -5.41; Si 3.49 -3.07 3.37; Si 0.26 2.50 5.24; Si -0.87 -2.52 5.18; O -5.61 1.37 0.98; Si 2.18 -0.93 -5.37; Si -5.31 1.30 -2.31; O -1.37 -3.81 4.36; Si -4.98 -1.39 3.35; Ni 0.29 0.06 -6.19; O -4.73 0.05 4.02; O -3.62 2.42 4.43; O 4.42 0.79 4.50; Ni -5.42 -0.93 -3.22; Si 5.79 -2.38 1.50; Si 3.90 -0.56 5.22; O -2.18 -1.93 5.92; O 2.62 -0.26 6.17; Si -4.26 1.12 5.13; O 1.34 2.01 6.34; Si -3.50 2.41 -5.32; Si 0.31 -4.24 -5.35; O -3.10 0.53 6.09; O -0.89 3.40 5.90; Ni 6.09 -0.93 -3.08; O 0.28 -3.00 6.21; Ni -3.47 0.21 -6.16; Si -1.51 1.35 -6.79; Ni -1.62 -3.18 -6.14; Si 0.29 -2.08 -6.86; Ni 2.20 -3.13 -6.11; Si 2.09 1.32 -6.80; Ni -1.70 3.53 -6.17; Ni 4.08 0.19 -6.15; Ni 2.28 3.52 -6.18; Si 1.91 0.77 7.20; Si -2.84 -0.84 6.92; O 6.76 -1.97 2.72; Si -5.39 -0.91 -5.44; Si -3.51 -2.02 -6.85; O 0.66 0.09 7.99; O 5.11 -1.12 6.11; Si 5.99 -0.94 -5.34; Si 0.29 4.45 -6.80; Si 1.18 -4.14 6.93; Si 4.07 -2.00 -6.88; O -5.60 1.54 5.92; O -7.83 1.79 2.24; O -1.81 -0.70 8.15; Si 0.27 0.19 -8.45; O -4.30 -1.22 7.48; O 2.23 -3.32 7.85; Si -5.39 1.30 -6.88; O -2.69 3.41 7.71; O 2.95 1.23 8.35; Si -0.56 -0.16 8.99; Si 8.22 -1.79 3.39; Si -3.51 0.21 -8.44; Si -1.62 -3.16 -8.43; Si 2.19 -3.11 -8.43; Si -1.63 3.49 -8.44; Si 4.07 0.19 -8.43; Si 5.95 -2.23 6.91; Si 2.18 3.47 -8.45; Ni 0.28 -2.02 -9.19; Ni -1.62 1.30 -9.21; Ni 2.18 1.28 -9.22; O -0.68 -3.38 9.26; O -1.11 1.13 9.81; Si -1.09 -4.82 8.65; Si 3.64 -3.36 8.65; Ni -3.52 -2.01 -9.17; Si -1.62 -0.91 -9.94; Si 2.17 -0.92 -10.00; Ni 4.07 -2.00 -9.22; Si 0.28 2.37 -10.00; O -0.08 -1.17 10.21; Ni 0.27 4.56 -9.22; Si -5.20 -1.38 8.83; O -3.92 1.82 9.42; O 3.69 -2.15 9.72; O 7.05 -1.45 7.81; O 0.53 4.04 9.87; Ni -5.43 1.29 -9.21; O -7.44 1.42 7.70; Si 0.27 -4.21 -9.97; Si -3.53 2.39 -9.98; Si 4.10 2.39 -9.94; Si -0.17 -2.79 10.72; O 5.26 0.98 9.78; O -5.63 -0.03 9.62; Si -1.80 1.12 11.33; Si 5.98 -0.91 -9.96; Si 0.27 -2.01 -11.52; Si -4.89 1.11 10.58; Si -1.65 1.31 -11.56; Si 2.01 1.00 11.58; Si 2.18 1.27 -11.56; Ni 0.06 -0.15 12.19; Si -3.80 -2.29 11.37; Si 0.06 4.25 11.44; Si -3.52 -2.01 -11.51; Si 3.81 -2.30 11.36; Ni -1.63 -0.90 -12.23; Si 4.07 -2.00 -11.55; Si 0.26 4.58 -11.56; Ni 2.17 -0.95 -12.32; Ni 0.28 2.36 -12.32; Ni 1.85 -3.58 11.95; Ni -3.67 -0.06 12.16; Ni -1.88 -3.38 12.18; Ni -1.89 3.23 12.24; Si -5.44 1.31 -11.54; Ni 3.83 -0.15 12.29; Ni 1.92 3.13 12.36; Ni 0.26 -4.18 -12.25; Si 0.00 2.05 12.82; Si 1.92 -1.36 12.78; Ni -3.57 2.41 -12.28; Si -1.84 -1.22 12.88; Si 0.26 0.14 -13.11; Ni 4.11 2.39 -12.24; Si -1.64 -3.08 -13.10; Si -3.79 2.12 12.84; Si -3.52 0.21 -13.11; Si 3.92 2.11 12.86; Si -1.65 3.50 -13.06; Si 2.21 3.52 -12.99; Si 0.01 -4.56 12.86; Si 4.07 0.20 -13.03; Ni 5.98 -0.89 -12.26; Si 2.13 -3.14 -13.24; Si 5.76 -1.19 12.80"}, "run_times": ["relaxations with the learned potential PET-MAD, which propose the guest's sites, 3 runs (96 to 179 atoms): 83 to 948 s each on 16 vCPUs (AMD EPYC, Intel Xeon).", "r²SCAN relaxation, 12 runs (96 to 179 atoms): 122 to 1,031 s each on 8 vCPUs (AMD EPYC, Intel Xeon).", "r²SCAN single point, with a search for lower electronic states, in the DFT code, 2 runs (96 atoms): 524 to 684 s each on 8 vCPUs (AMD EPYC).", "PBEsol stresses of the perfect crystal, for its lattice, in the DFT code (3 atoms): 6 s on 16 vCPUs (AMD EPYC).", "PBEsol single point, with a search for lower electronic states, in the DFT code, 2 runs (96 atoms): 288 to 416 s each on 8 vCPUs (AMD EPYC 9755, Intel Xeon).", "RPBE stresses of the perfect crystal, for its lattice, in the DFT code (3 atoms): 6 s on 16 vCPUs (AMD EPYC).", "RPBE single point, with a search for lower electronic states, in the DFT code, 2 runs (96 atoms): 318 to 368 s each on 8 vCPUs (Intel Xeon).", "r²SCAN single point, with a search for lower electronic states, in the DFT code, 7 runs (179 atoms): 793 to 3,480 s each on 16 vCPUs (AMD EPYC, AMD EPYC 9755, Intel Xeon, Intel Xeon 6975P-C).", "PBEsol single point, with a search for lower electronic states, in the DFT code, 4 runs (179 atoms): 385 to 1,032 s each on 16 vCPUs (AMD EPYC, Intel Xeon).", "RPBE single point, with a search for lower electronic states, in the DFT code, 4 runs (179 atoms): 394 to 878 s each on 16 vCPUs (Intel Xeon).", "r²SCAN relaxation, 4 runs (179 atoms): 273 to 916 s each on 16 vCPUs (AMD EPYC, AMD EPYC 9755, Intel Xeon)."]}